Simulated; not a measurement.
{"material": "amorphous SiO₂/largely crystalline HfO₂ with an oxide layer of 50% Cs and 50% Tl", "family": "dipole layers between amorphous silica and largely crystalline hafnia", "design": {"dopant": "Tl", "codopant": "Cs", "share": 50}, "added_cations_1e14_per_cm2": {"Cs": 3.63, "Tl": 3.63}, "method": "Learned potentials made this structure. NEP89 quenched the two films, and PET-MAD relaxed them, and then, with every mass set to 25 u, melted the middle of the stack at 5000 K, held it at 3200 K for 4.5 ps, cooled it to 1400 K in 9 ps and then to 100 K, and relaxed it. r²SCAN at 500 eV (PAW, Γ point, dipole correction) then relaxed it for up to 12 steps, towards 0.12 eV/Å. Atoms tagged 0 stayed where the potentials put them, and those tagged 2 moved as one body. The undoped stacks' and crystalline oxides' values were calculated beforehand in the DFT code, with the same PAW files. A threshold shift is the vacuum step of a blank, which is the same stack with a layer of HfO₂, less this stack's.", "check_against_measurements": "This method missed its check: for six elements, differences between mean shifts were 0.32 V off, where 0.25 was allowed and predicting no change gives 0.44. That supports a large change's direction, and not its size. The other quantities are unchecked. No measured shift was compared for Cs. No measured shift was compared for Tl.", "limits": "There is no silicon channel, gate metal or fixed charge, and the layer was put at the interface by hand. The potentials have no explicit long-range electrostatics. PET-MAD's energies favour large dipoles more than r²SCAN's do, so it probably exaggerates differences between layers. The slab's free faces can set its gap. The melt's height is fixed by an assumed volume for each oxide, which the added thickness mostly repeats.", "note": "This is one small glass. Its step scatters from glass to glass by 0.6 to 1.2 V, depending on the layer, so only the mean of many is a prediction. A state's shares are as the DFT code divides it among the atoms, and another division would give other shares.", "zero_of_the_shifts": "The blank only adds HfO₂ to HfO₂, which should shift nothing, yet its vacuum step lies 0.26 ± 0.05 V from that of the stack with no layer, for an unknown cause. So the zero of these shifts is unsure by about that much, and those from the blank were mostly more negative than the measured ones.", "threshold_shift_of_all_cells_V": {"mean": -1.722, "standard_error": 0.103, "cells": 122, "mean_from_the_stack_with_no_layer": -1.457}, "r2SCAN": {"vacuum_step_hafnia_less_silica_eV": 0.126, "slab_gap_eV": 3.329, "highest_filled_state_shares": {"O": 0.72, "Si": 0.0, "Hf": 0.04, "Cs": 0.01, "Tl": 0.23}, "lowest_empty_state_shares": {"O": 0.32, "Si": 0.04, "Hf": 0.04, "Cs": 0.05, "Tl": 0.56}, "threshold_shift_V": -1.749, "largest_force_left_eV_per_angstrom": 0.111, "dopants": {"Cs": {"effective_coordination_number": 5.3, "oxygen_bond_angstrom": 3.094, "share_of_its_oxygens_on_Si": 0.56, "share_of_its_oxygens_on_Hf": 0.5}, "Tl": {"effective_coordination_number": 3.35, "oxygen_bond_angstrom": 2.588, "share_of_its_oxygens_on_Si": 0.17, "share_of_its_oxygens_on_Hf": 0.92}}, "Si_O_Si_bridges": 48, "oxygens_on_one_Si": 1, "O_O_bonds": 0}, "structure_from_the_learned_potentials": {"cell_angstrom": [10.5, 10.5, 30.0], "elements": "O Si O Si O O O Si Si Si Si O O O O O O O Si O O O O O O O O Si Si O O O Si Si Si Si O O O O O Si O Si Si O O Si O O O Si Si Si O O Si O O O O O O O O O O Si Si O O Si O O O O Hf O Hf O Hf O O O O O O O Hf O O O O Hf O Hf Hf Hf Hf Hf O O O O O O O O Hf Hf O O O O O O O O Hf Hf O O Hf O Hf O O Hf O Hf O Hf O O Hf O Hf O Hf Hf O Hf O O O Cs Cs Tl Cs Tl Cs O Tl Tl O O", "tags": "111000110111011110001100110111010010110011110001111000000001000001000001122112111111121221121221221122221211112111222112122222222112112122121122111111111111", "positions_angstrom": [[0.376, 7.716, 12.01], [3.777, 3.001, 13.437], [6.562, 2.342, 10.299], [8.991, 2.382, 6.524], [5.299, 9.043, 7.423], [9.316, 6.219, 5.438], [2.673, 1.763, 13.432], [9.258, 1.11, 11.672], [4.609, 7.704, 8.006], [2.162, 5.004, 11.504], [6.634, 2.627, 11.914], [2.638, 1.438, 10.91], [9.418, 9.768, 7.785], [0.204, 1.854, 12.045], [7.21, 5.309, 9.994], [3.046, 6.422, 11.422], [4.412, 5.139, 9.673], [3.86, 3.095, 8.311], [1.38, 1.75, 6.883], [6.755, 5.609, 5.43], [3.081, 4.114, 12.477], [4.624, 7.72, 9.652], [10.026, 8.776, 5.437], [5.055, 3.831, 6.171], [8.521, 6.302, 12.148], [8.866, 1.23, 10.086], [8.08, 2.36, 7.878], [4.481, 6.425, 10.634], [10.063, 6.377, 11.49], [1.555, 9.821, 10.037], [10.437, 7.407, 7.635], [7.899, 1.694, 12.454], [5.292, 5.45, 6.104], [2.692, 6.386, 6.455], [2.432, 0.578, 9.522], [8.342, 5.941, 9.064], [5.733, 6.448, 11.712], [9.755, 5.849, 9.961], [0.071, 2.704, 6.796], [8.96, 0.892, 5.819], [2.026, 4.342, 10.024], [1.71, 1.163, 12.247], [0.662, 5.268, 12.066], [0.438, 9.272, 11.326], [9.948, 10.167, 6.287], [8.339, 5.241, 7.623], [8.464, 3.611, 5.605], [7.543, 1.558, 9.19], [9.568, 10.076, 12.011], [1.508, 10.057, 12.476], [6.99, 4.165, 12.293], [4.161, 2.634, 6.789], [5.199, 0.071, 7.938], [8.218, 5.172, 6.004], [0.951, 0.298, 6.284], [2.693, 2.35, 6.117], [10.4, 7.28, 6.005], [2.547, 5.174, 7.548], [3.906, 0.121, 8.916], [10.012, 8.679, 10.096], [8.208, 7.57, 8.904], [5.4, 6.366, 7.471], [3.919, 6.022, 5.42], [6.625, 0.3, 8.645], [1.715, 1.569, 8.446], [5.198, 2.376, 12.703], [4.995, 1.237, 6.812], [9.597, 8.398, 8.635], [3.162, 4.442, 8.876], [3.12, 7.67, 7.349], [1.366, 6.71, 5.603], [7.148, 5.601, 11.583], [7.998, 3.822, 19.411], [1.884, 9.691, 24.575], [1.885, 6.193, 24.58], [5.697, 7.934, 19.092], [4.306, 4.59, 20.46], [1.882, 2.691, 24.576], [6.62, 9.768, 19.073], [0.227, 4.528, 18.858], [4.082, 0.788, 20.502], [8.425, 6.384, 20.233], [2.559, 1.951, 20.174], [5.482, 6.112, 20.946], [2.788, 4.356, 19.094], [4.289, 4.443, 22.566], [0.369, 6.185, 20.917], [9.538, 4.449, 22.565], [3.034, 7.942, 24.151], [5.156, 4.18, 18.552], [7.654, 1.095, 19.747], [9.542, 7.941, 22.566], [8.538, 9.254, 19.378], [3.031, 0.942, 24.148], [6.81, 0.944, 22.762], [3.548, 4.363, 17.048], [0.448, 9.691, 23.046], [5.699, 6.193, 23.05], [4.195, 7.877, 20.422], [9.727, 7.926, 20.344], [9.535, 0.948, 22.563], [1.564, 4.443, 22.761], [9.575, 9.695, 24.514], [9.573, 2.696, 24.516], [2.969, 6.26, 20.632], [9.577, 6.193, 24.522], [3.774, 8.737, 15.856], [5.218, 0.864, 18.821], [1.693, 6.183, 18.981], [9.472, 4.628, 20.451], [6.814, 4.444, 22.76], [4.061, 3.591, 14.89], [5.59, 9.701, 20.938], [6.388, 9.25, 17.131], [4.285, 0.943, 22.566], [7.136, 6.193, 24.579], [4.326, 9.694, 24.524], [2.432, 2.656, 17.179], [6.492, 2.621, 18.892], [8.28, 0.944, 24.148], [3.088, 9.586, 20.246], [4.326, 6.19, 24.519], [8.285, 7.942, 24.15], [1.569, 7.942, 22.76], [3.031, 4.441, 24.15], [7.132, 2.695, 24.577], [6.816, 7.942, 22.762], [5.695, 2.694, 23.05], [7.135, 9.692, 24.576], [9.552, 0.856, 20.315], [0.119, 9.74, 20.94], [5.697, 9.692, 23.051], [10.422, 1.32, 18.578], [0.36, 7.686, 18.715], [0.446, 2.693, 23.047], [5.313, 2.742, 20.865], [8.283, 4.444, 24.149], [1.56, 0.942, 22.759], [1.378, 2.763, 18.856], [0.448, 6.194, 23.05], [6.964, 2.526, 16.996], [4.808, 7.782, 17.098], [4.291, 7.948, 22.569], [4.322, 2.692, 24.518], [2.078, 5.615, 17.012], [1.975, 7.117, 14.541], [4.67, 0.824, 15.917], [7.387, 6.104, 18.2], [9.124, 9.531, 16.306], [9.299, 3.039, 16.78], [4.921, 9.773, 12.02], [4.854, 5.907, 16.383], [1.888, 9.668, 18.046], [6.589, 4.495, 15.325], [3.282, 7.526, 18.477], [10.422, 2.691, 20.863]]}, "structure_after_r2SCAN": {"cell_angstrom": [10.5, 10.5, 30.0], "elements": "O Si O Si O O O Si Si Si Si O O O O O O O Si O O O O O O O O Si Si O O O Si Si Si Si O O O O O Si O Si Si O O Si O O O Si Si Si O O Si O O O O O O O O O O Si Si O O Si O O O O Hf O Hf O Hf O O O O O O O Hf O O O O Hf O Hf Hf Hf Hf Hf O O O O O O O O Hf Hf O O O O O O O O Hf Hf O O Hf O Hf O O Hf O Hf O Hf O O Hf O Hf O Hf Hf O Hf O O O Cs Cs Tl Cs Tl Cs O Tl Tl O O", "tags": "111000110111011110001100110111010010110011110001111000000001000001000001122112111111121221121221221122221211112111222112122222222112112122121122111111111111", "positions_angstrom": [[0.365, 7.684, 12.027], [3.859, 2.866, 13.319], [6.612, 2.372, 10.218], [8.991, 2.382, 6.524], [5.299, 9.043, 7.423], [9.316, 6.219, 5.438], [2.682, 1.701, 13.413], [9.27, 1.084, 11.63], [4.609, 7.704, 8.006], [2.186, 4.968, 11.525], [6.627, 2.562, 11.833], [2.617, 1.435, 10.898], [9.418, 9.768, 7.785], [0.204, 1.823, 12.041], [7.213, 5.292, 9.978], [3.059, 6.39, 11.434], [4.419, 5.136, 9.651], [3.86, 3.095, 8.311], [1.38, 1.75, 6.883], [6.755, 5.609, 5.43], [3.103, 4.045, 12.47], [4.604, 7.704, 9.643], [10.026, 8.776, 5.437], [5.055, 3.831, 6.171], [8.521, 6.225, 12.15], [8.895, 1.188, 10.041], [8.08, 2.36, 7.878], [4.485, 6.41, 10.628], [10.07, 6.333, 11.499], [1.557, 9.811, 10.033], [10.437, 7.407, 7.635], [7.917, 1.68, 12.386], [5.292, 5.45, 6.104], [2.692, 6.386, 6.455], [2.44, 0.567, 9.525], [8.342, 5.941, 9.064], [5.74, 6.425, 11.69], [9.752, 5.83, 9.959], [0.071, 2.704, 6.796], [8.96, 0.892, 5.819], [2.038, 4.334, 10.028], [1.71, 1.133, 12.231], [0.677, 5.229, 12.069], [0.449, 9.238, 11.326], [9.948, 10.167, 6.287], [8.339, 5.241, 7.623], [8.464, 3.611, 5.605], [7.563, 1.536, 9.172], [9.572, 10.049, 11.962], [1.496, 10.027, 12.474], [6.906, 4.111, 12.244], [4.161, 2.634, 6.789], [5.199, 0.071, 7.938], [8.218, 5.172, 6.004], [0.951, 0.298, 6.284], [2.693, 2.35, 6.117], [10.4, 7.28, 6.005], [2.547, 5.174, 7.548], [3.906, 0.121, 8.916], [10.064, 8.616, 10.082], [8.208, 7.57, 8.904], [5.4, 6.366, 7.471], [3.919, 6.022, 5.42], [6.625, 0.3, 8.645], [1.715, 1.569, 8.446], [5.176, 2.199, 12.494], [4.995, 1.237, 6.812], [9.597, 8.398, 8.635], [3.162, 4.442, 8.876], [3.12, 7.67, 7.349], [1.366, 6.71, 5.603], [7.135, 5.554, 11.573], [8.711, 3.347, 19.088], [2.594, 9.251, 24.226], [2.595, 5.754, 24.231], [6.372, 7.464, 18.68], [5.018, 4.149, 20.12], [2.592, 2.251, 24.227], [7.285, 9.312, 18.701], [0.892, 4.108, 18.528], [4.797, 0.359, 20.17], [9.099, 5.94, 19.93], [3.277, 1.507, 19.845], [6.195, 5.666, 20.576], [3.444, 3.945, 18.812], [4.999, 4.004, 22.217], [1.067, 5.76, 20.561], [10.249, 4.009, 22.216], [3.745, 7.502, 23.802], [5.834, 3.698, 18.194], [8.345, 0.612, 19.398], [10.252, 7.501, 22.218], [9.177, 8.743, 18.966], [3.742, 0.502, 23.8], [7.52, 0.504, 22.414], [4.164, 3.988, 16.752], [1.159, 9.252, 22.697], [6.41, 5.753, 22.702], [4.905, 7.45, 20.072], [10.38, 7.507, 19.994], [10.246, 0.508, 22.214], [2.274, 4.004, 22.412], [10.285, 9.256, 24.165], [10.283, 2.256, 24.167], [3.687, 5.849, 20.312], [10.287, 5.753, 24.173], [4.356, 8.326, 15.335], [5.905, 0.431, 18.47], [2.352, 5.768, 18.72], [10.145, 4.202, 20.131], [7.524, 4.005, 22.411], [4.399, 3.37, 14.717], [6.305, 9.237, 20.569], [6.949, 8.871, 16.732], [4.995, 0.503, 22.217], [7.846, 5.753, 24.23], [5.036, 9.254, 24.175], [3.065, 2.256, 16.886], [7.206, 2.163, 18.555], [8.991, 0.504, 23.799], [3.788, 9.161, 19.95], [5.036, 5.751, 24.17], [8.995, 7.502, 23.801], [2.279, 7.503, 22.411], [3.742, 4.001, 23.801], [7.843, 2.255, 24.228], [7.526, 7.502, 22.413], [6.406, 2.254, 22.701], [7.845, 9.252, 24.228], [10.236, 0.458, 19.986], [0.782, 9.319, 20.561], [6.407, 9.252, 22.702], [11.065, 0.949, 18.224], [1.029, 7.261, 18.377], [1.156, 2.254, 22.698], [6.037, 2.298, 20.516], [8.993, 4.004, 23.8], [2.27, 0.503, 22.41], [2.059, 2.337, 18.578], [1.158, 5.754, 22.701], [7.752, 2.005, 16.68], [5.37, 7.441, 16.693], [5.001, 7.509, 22.22], [5.033, 2.253, 24.169], [2.693, 5.222, 16.727], [1.862, 6.994, 14.79], [5.27, 0.56, 15.682], [8.038, 5.739, 17.913], [9.596, 9.904, 15.915], [10.04, 2.988, 16.521], [4.514, 9.257, 12.611], [5.513, 5.55, 16.121], [2.462, 9.282, 17.866], [7.259, 4.152, 15.161], [3.911, 7.163, 18.134], [11.15, 2.262, 20.522]]}, "run_times": ["melt and quench of 2 cells with the learned potential PET-MAD, 64 runs (156 atoms): 1,880 to 4,487 s each on 4 vCPUs (AMD EPYC, Intel Xeon).", "r²SCAN relaxation, 124 runs (156 atoms): 123 to 1,184 s each on 16 vCPUs (AMD EPYC, Intel Xeon).", "HSE06 single point, 4 runs (156 atoms): 455 to 1,571 s each on 16 vCPUs (AMD EPYC, Intel Xeon)."]}